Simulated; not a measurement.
{"material": "amorphous SiO₂/largely crystalline HfO₂ with an oxide layer of 75% Na and 25% Ti", "family": "dipole layers between amorphous silica and largely crystalline hafnia", "design": {"dopant": "Ti", "codopant": "Na", "share": 75}, "added_cations_1e14_per_cm2": {"Na": 5.44, "Ti": 1.81}, "method": "Learned potentials made this structure. NEP89 quenched the two films, and PET-MAD relaxed them, and then, with every mass set to 25 u, melted the middle of the stack at 5000 K, held it at 3200 K for 4.5 ps, cooled it to 1400 K in 9 ps and then to 100 K, and relaxed it. r²SCAN at 500 eV (PAW, Γ point, dipole correction) then relaxed it for up to 12 steps, towards 0.12 eV/Å. Atoms tagged 0 stayed where the potentials put them, and those tagged 2 moved as one body. The undoped stacks' and crystalline oxides' values were calculated beforehand in the DFT code, with the same PAW files. A threshold shift is the vacuum step of a blank, which is the same stack with a layer of HfO₂, less this stack's.", "check_against_measurements": "This method missed its check: for six elements, differences between mean shifts were 0.32 V off, where 0.25 was allowed and predicting no change gives 0.44. That supports a large change's direction, and not its size. The other quantities are unchecked. No measured shift was compared for Na. Measured with Ti alone, in other stacks: about +0.25 V for 1 nm of its oxide (Maeng et al., Applied Physics Letters 96, 082905, 2010).", "limits": "There is no silicon channel, gate metal or fixed charge, and the layer was put at the interface by hand. The potentials have no explicit long-range electrostatics. PET-MAD's energies favour large dipoles more than r²SCAN's do, so it probably exaggerates differences between layers. The slab's free faces can set its gap. The melt's height is fixed by an assumed volume for each oxide, which the added thickness mostly repeats.", "note": "This is one small glass. Its step scatters from glass to glass by 0.6 to 1.2 V, depending on the layer, so only the mean of many is a prediction. A state's shares are as the DFT code divides it among the atoms, and another division would give other shares.", "zero_of_the_shifts": "The blank only adds HfO₂ to HfO₂, which should shift nothing, yet its vacuum step lies 0.26 ± 0.05 V from that of the stack with no layer, for an unknown cause. So the zero of these shifts is unsure by about that much, and those from the blank were mostly more negative than the measured ones.", "threshold_shift_of_all_cells_V": {"mean": -1.309, "standard_error": 0.075, "cells": 128, "mean_from_the_stack_with_no_layer": -1.045}, "r2SCAN": {"vacuum_step_hafnia_less_silica_eV": -1.446, "slab_gap_eV": 2.863, "highest_filled_state_shares": {"Si": 0.06, "O": 0.93, "Hf": 0.0, "Na": 0.01, "Ti": 0.0}, "lowest_empty_state_shares": {"Si": 0.01, "O": 0.23, "Hf": 0.02, "Na": 0.01, "Ti": 0.73}, "threshold_shift_V": 0.179, "largest_force_left_eV_per_angstrom": 0.106, "dopants": {"Na": {"effective_coordination_number": 3.44, "oxygen_bond_angstrom": 2.33, "share_of_its_oxygens_on_Si": 0.64, "share_of_its_oxygens_on_Hf": 0.41}, "Ti": {"effective_coordination_number": 4.23, "oxygen_bond_angstrom": 1.841, "share_of_its_oxygens_on_Si": 0.62, "share_of_its_oxygens_on_Hf": 0.25}}, "Si_O_Si_bridges": 42, "oxygens_on_one_Si": 12, "O_O_bonds": 0}, "structure_from_the_learned_potentials": {"cell_angstrom": [10.5, 10.5, 28.0], "elements": "Si O Si O O O O O O Si O O Si O O O Si O O O Si O O O Si O O O O O Si O Si Si Si Si Si Si O O O O O Si Si O O O Si O O Si O Si Si O O Si O Si O O O O Si O O O O O Si O O O O Hf O O O O Hf O O Hf O Hf Hf O O O O O Hf O Hf O Hf O Hf Hf Hf O Hf O Hf O Hf O Hf O O Hf O O Hf O Hf O O O O O O Hf Hf Hf Hf O O O O Hf O O O O O O O O O Hf O O Na Na Ti Na Na O O Na O O O Ti O O Na", "tags": "110101100111101110000000111110101111000111001001001010011001101110010001122221121222121211112112111212122211222112112211121112211222222211112212111111111111111", "positions_angstrom": [[6.165, 3.443, 15.345], [9.516, 0.367, 14.191], [9.562, 9.841, 6.506], [0.169, 7.022, 11.009], [8.583, 8.67, 5.898], [0.083, 1.368, 11.814], [3.601, 0.074, 10.056], [3.155, 3.699, 8.062], [9.185, 4.072, 5.802], [3.901, 6.758, 10.917], [3.875, 8.063, 9.971], [2.754, 1.647, 11.9], [7.832, 8.611, 9.562], [2.905, 9.26, 7.794], [3.283, 7.135, 12.404], [5.478, 3.579, 9.645], [2.914, 9.248, 9.414], [1.441, 1.63, 7.497], [7.373, 2.01, 5.981], [2.531, 6.176, 7.511], [7.741, 3.559, 6.433], [5.068, 5.57, 7.791], [2.299, 7.861, 5.571], [6.284, 1.317, 8.253], [3.869, 0.459, 11.603], [1.321, 2.8, 9.834], [9.394, 9.003, 9.584], [5.401, 6.234, 11.256], [2.602, 3.976, 17.137], [8.574, 0.166, 7.523], [6.924, 0.669, 11.039], [7.752, 3.458, 8.088], [3.208, 8.389, 13.542], [6.626, 2.714, 9.066], [6.941, 6.54, 11.622], [9.59, 0.285, 12.511], [7.122, 0.737, 6.996], [2.515, 6.272, 5.894], [0.587, 4.054, 7.517], [3.771, 9.749, 12.71], [7.993, 0.434, 12.246], [3.3, 5.591, 9.945], [2.121, 0.061, 5.593], [1.067, 1.28, 5.928], [8.876, 1.647, 15.015], [4.037, 5.784, 5.417], [10.129, 0.573, 5.594], [1.43, 9.189, 10.04], [3.575, 5.255, 8.346], [0.416, 9.106, 7.018], [7.759, 5.219, 12.046], [7.108, 8.424, 6.597], [7.31, 2.172, 15.357], [5.492, 5.781, 6.231], [1.964, 9.177, 6.468], [6.906, 9.81, 10.155], [7.045, 7.38, 13.013], [1.657, 3.068, 8.233], [7.347, 8.009, 8.157], [1.343, 2.355, 11.41], [7.696, 7.277, 10.463], [6.373, 9.893, 6.438], [1.744, 8.616, 14.068], [1.036, 3.702, 12.292], [0.063, 8.537, 10.631], [0.985, 2.749, 5.219], [1.237, 5.369, 5.346], [7.461, 2.03, 10.356], [6.233, 7.219, 5.965], [6.572, 4.59, 5.905], [0.334, 4.105, 5.916], [10.129, 9.348, 12.05], [7.974, 1.406, 19.095], [2.496, 8.069, 20.96], [0.733, 3.135, 22.776], [4.245, 6.955, 21.247], [5.991, 5.548, 20.761], [2.316, 9.223, 16.985], [4.079, 1.389, 19.11], [7.749, 0.328, 22.712], [5.98, 10.418, 18.606], [4.241, 3.139, 22.774], [0.74, 0.326, 22.718], [4.239, 1.704, 21.249], [4.646, 2.95, 15.344], [0.745, 6.952, 21.254], [9.518, 5.283, 18.674], [7.737, 3.138, 22.771], [4.395, 4.129, 18.776], [9.39, 1.421, 16.573], [0.732, 9.377, 18.989], [6.338, 4.031, 16.882], [9.488, 4.288, 22.349], [9.466, 3.824, 17.194], [5.982, 5.408, 18.649], [2.484, 0.292, 20.764], [9.52, 10.472, 18.611], [6.1, 9.198, 16.87], [7.788, 2.716, 17.626], [2.487, 4.287, 22.349], [2.46, 0.046, 18.595], [5.989, 2.82, 20.954], [0.76, 7.94, 17.522], [4.238, 5.579, 22.715], [0.735, 1.702, 21.247], [4.251, 8.387, 22.775], [7.787, 7.877, 17.289], [9.703, 5.587, 14.042], [5.99, 4.289, 22.343], [7.745, 8.388, 22.773], [5.996, 8.072, 20.952], [4.229, 8.031, 16.999], [2.515, 6.683, 17.052], [9.488, 5.548, 20.768], [2.602, 5.383, 18.655], [9.63, 6.639, 17.229], [9.498, 9.54, 22.344], [9.499, 8.07, 20.96], [7.702, 4.18, 18.992], [2.474, 1.439, 17.05], [4.222, 9.386, 18.603], [0.75, 8.384, 22.781], [5.828, 6.709, 17.14], [4.168, 2.613, 17.422], [0.854, 2.905, 17.303], [7.74, 1.704, 21.243], [5.998, 9.537, 22.344], [7.733, 6.704, 19.023], [7.79, 7.158, 15.376], [5.992, 0.295, 20.761], [7.736, 5.58, 22.721], [7.745, 6.955, 21.248], [4.242, 0.328, 22.717], [2.486, 2.816, 20.964], [9.494, 0.294, 20.757], [2.481, 5.544, 20.765], [0.843, 6.705, 19.134], [0.608, 1.444, 18.87], [4.222, 6.684, 19.11], [7.755, 9.402, 18.808], [0.739, 5.577, 22.726], [2.496, 9.537, 22.349], [5.981, 1.539, 17.458], [9.487, 2.822, 20.955], [6.303, 8.901, 14.454], [3.092, 5.028, 15.197], [7.848, 5.976, 14.042], [1.539, 10.5, 15.177], [5.929, 3.731, 11.773], [4.184, 8.098, 14.868], [1.003, 3.418, 15.246], [0.163, 7.446, 13.229], [6.573, 4.581, 14.31], [9.578, 9.133, 17.04], [5.437, 0.97, 11.702], [0.074, 3.984, 13.862], [0.814, 4.22, 18.845], [9.216, 2.83, 13.969], [9.639, 5.163, 10.581]]}, "structure_after_r2SCAN": {"cell_angstrom": [10.5, 10.5, 28.0], "elements": "Si O Si O O O O O O Si O O Si O O O Si O O O Si O O O Si O O O O O Si O Si Si Si Si Si Si O O O O O Si Si O O O Si O O Si O Si Si O O Si O Si O O O O Si O O O O O Si O O O O Hf O O O O Hf O O Hf O Hf Hf O O O O O Hf O Hf O Hf O Hf Hf Hf O Hf O Hf O Hf O Hf O O Hf O O Hf O Hf O O O O O O Hf Hf Hf Hf O O O O Hf O O O O O O O O O Hf O O Na Na Ti Na Na O O Na O O O Ti O O Na", "tags": "110101100111101110000000111110101111000111001001001010011001101110010001122221121222121211112112111212122211222112112211121112211222222211112212111111111111111", "positions_angstrom": [[6.6, 3.267, 15.199], [9.816, 0.161, 14.078], [9.562, 9.841, 6.506], [0.407, 6.955, 10.76], [8.583, 8.67, 5.898], [0.337, 1.223, 11.741], [3.847, 0.014, 9.993], [3.155, 3.699, 8.062], [9.185, 4.072, 5.802], [4.077, 6.71, 10.833], [3.988, 8.008, 9.88], [2.977, 1.579, 11.817], [7.995, 8.582, 9.506], [2.905, 9.26, 7.794], [3.546, 7.051, 12.348], [5.535, 3.518, 9.726], [3.052, 9.234, 9.392], [1.441, 1.63, 7.497], [7.373, 2.01, 5.981], [2.531, 6.176, 7.511], [7.741, 3.559, 6.433], [5.068, 5.57, 7.791], [2.299, 7.861, 5.571], [6.284, 1.317, 8.253], [4.082, 0.388, 11.548], [1.38, 2.759, 9.816], [9.556, 8.974, 9.439], [5.603, 6.212, 11.043], [3.077, 3.772, 16.996], [8.574, 0.166, 7.523], [7.121, 0.635, 11.019], [7.752, 3.458, 8.088], [3.497, 8.283, 13.492], [6.666, 2.686, 9.083], [7.128, 6.46, 11.479], [9.816, 0.158, 12.412], [7.122, 0.737, 6.996], [2.515, 6.272, 5.894], [0.587, 4.054, 7.517], [3.915, 9.68, 12.639], [8.228, 0.426, 12.196], [3.367, 5.554, 9.944], [2.121, 0.061, 5.593], [1.067, 1.28, 5.928], [9.275, 1.462, 14.906], [4.037, 5.784, 5.417], [10.129, 0.573, 5.594], [1.589, 9.264, 10.063], [3.575, 5.255, 8.346], [0.416, 9.106, 7.018], [7.958, 5.141, 11.857], [7.108, 8.424, 6.597], [7.728, 1.996, 15.209], [5.492, 5.781, 6.231], [1.964, 9.177, 6.468], [7.096, 9.767, 10.154], [7.209, 7.252, 12.89], [1.657, 3.068, 8.233], [7.347, 8.009, 8.157], [1.553, 2.256, 11.355], [7.965, 7.244, 10.383], [6.373, 9.893, 6.438], [2.039, 8.394, 14.089], [1.348, 3.601, 12.248], [0.23, 8.48, 10.482], [0.985, 2.749, 5.219], [1.237, 5.369, 5.346], [7.594, 1.994, 10.301], [6.233, 7.219, 5.965], [6.572, 4.59, 5.905], [0.334, 4.105, 5.916], [10.243, 9.194, 11.93], [8.449, 1.2, 18.919], [2.987, 7.852, 20.768], [1.224, 2.919, 22.583], [4.736, 6.738, 21.054], [6.481, 5.332, 20.569], [2.808, 9.042, 16.822], [4.55, 1.185, 18.928], [8.24, 0.112, 22.52], [6.47, 10.233, 18.413], [4.732, 2.923, 22.581], [1.23, 0.11, 22.526], [4.729, 1.488, 21.056], [5.087, 2.757, 15.202], [1.236, 6.736, 21.061], [9.988, 5.113, 18.477], [8.227, 2.922, 22.579], [4.888, 3.94, 18.596], [9.835, 1.24, 16.44], [1.207, 9.172, 18.791], [6.822, 3.878, 16.71], [9.978, 4.071, 22.156], [9.926, 3.647, 17.036], [6.462, 5.23, 18.455], [2.974, 0.075, 20.571], [10.004, 10.276, 18.421], [6.58, 9.054, 16.678], [8.251, 2.548, 17.485], [2.978, 4.07, 22.156], [2.931, -0.152, 18.41], [6.479, 2.603, 20.761], [1.244, 7.755, 17.296], [4.728, 5.362, 22.522], [1.226, 1.485, 21.054], [4.742, 8.171, 22.583], [8.267, 7.709, 17.09], [9.981, 5.487, 13.812], [6.481, 4.072, 22.15], [8.235, 8.171, 22.581], [6.486, 7.855, 20.759], [4.702, 7.867, 16.827], [3.013, 6.488, 16.852], [9.979, 5.331, 20.575], [3.085, 5.202, 18.463], [10.096, 6.459, 17.014], [9.989, 9.324, 22.152], [9.989, 7.853, 20.768], [8.174, 3.992, 18.841], [2.923, 1.249, 16.863], [4.712, 9.198, 18.427], [1.24, 8.168, 22.588], [6.322, 6.554, 16.958], [4.623, 2.416, 17.266], [1.32, 2.737, 17.154], [8.231, 1.487, 21.05], [6.488, 9.32, 22.151], [8.224, 6.51, 18.824], [8.218, 7.082, 15.151], [6.483, 0.079, 20.569], [8.227, 5.364, 22.528], [8.235, 6.738, 21.055], [4.732, 0.112, 22.524], [2.977, 2.599, 20.771], [9.984, 0.078, 20.564], [2.972, 5.327, 20.573], [1.32, 6.516, 18.921], [1.096, 1.248, 18.71], [4.708, 6.487, 18.923], [8.244, 9.2, 18.614], [1.23, 5.36, 22.533], [2.987, 9.321, 22.156], [6.456, 1.381, 17.309], [9.978, 2.606, 20.763], [6.713, 8.861, 14.314], [3.456, 4.705, 14.99], [8.142, 5.875, 13.84], [1.911, 10.356, 15.063], [6.161, 3.657, 11.806], [4.58, 8.045, 14.724], [1.429, 3.423, 15.147], [0.526, 7.299, 13.009], [6.953, 4.405, 14.148], [10.069, 8.965, 16.837], [5.646, 0.885, 11.709], [0.415, 3.918, 13.791], [1.283, 4.038, 18.675], [9.67, 2.65, 13.899], [9.74, 5.174, 10.271]]}, "run_times": ["melt and quench of 2 cells with the learned potential PET-MAD, 64 runs (159 atoms): 2,550 to 6,234 s each on 4 vCPUs (AMD EPYC, Intel Xeon).", "r²SCAN relaxation, 128 runs (159 atoms): 99 to 938 s each on 16 vCPUs (AMD EPYC, Intel Xeon).", "HSE06 single point, 4 runs (159 atoms): 542 to 815 s each on 16 vCPUs (AMD EPYC, Intel Xeon)."]}